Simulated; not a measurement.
{"film": "amorphous In–Al oxide (In:Al = 2:1)", "defect": "one H in an oxygen vacancy", "series": "Single H atoms in oxygen vacancies in amorphous In–Al oxide (In:Al = 2:1), from site to site", "method": "Plane-wave PAW DFT in our DFT code, at the one k-point (¼, ¼, ¼) and at the film's own fixed lattice. r²SCAN found the structures, with the middle of a smooth cutoff at 330 eV in the searches and then at 540 eV. HSE06, DD-PBE0 and HISS are single points at those structures, at 510 eV. DD-PBE0 has 1/ε∞ = 0.284 of exact exchange, by the film's calculated ε∞, and HISS is a double range-separated hybrid. An even number of electrons was relaxed without spin, and then tested for a lower magnetic state in r²SCAN, but in the hybrids only at saddles with a narrow gap. \"HSE06, relaxed\" is no single point, but has each structure converged again in HSE06. At each charge DFT relaxed starting structures about the site, and for a full shell that stayed there a learned potential proposed more. The lowest form at the site was taken, which needn't be the lowest in the cell. Where hops were searched, it then settled, step by step, into any lower minimum that it reaches with its electrons kept, either over less than 0.2 eV or, if that minimum is no hop away, by a way no higher than its lowest hop. Values are for the settled form unless they say otherwise. Only forms with the H on metal were searched, and a hydroxyl beside trapped electrons may lie lower, as one did by 1.1 eV in r²SCAN in a cell of amorphous SnO₂. Further electrons count as the defect's if a metal within 4.2 Å of the H has a good share of them, so their trap may be a new bond beside it. Some starts at −1 moved metals, an O or the H by 1 to 3 Å to make room for one, and how fast such a form arises is unknown. The learned potential followed up only the first round of those starts, and only where that gave a new or lower form. A formation energy has the Fermi level at the conduction edge, counts O from ½O₂ and H from ½H₂ at rest, and has Kumagai and Oba's correction for a charge's images. A level (q/q′) is the Fermi level at which those charges tie. Levels are counted from the same method's conduction edge in the perfect cell, with its atoms at rest, so a negative one is in the gap and a positive one in the band. That edge is at Γ, from a 2×2×2 mesh. Electrons that spread over more than a quarter of the atoms are the band's, and give no value. Atoms' shares and charges, lengths and harmonic wavenumbers are r²SCAN's. A free energy adds the ideal gas and three modes for each atom that comes or goes, and no other change in the film's vibrations or edges. To see whether the glass itself had relaxed, each full shell's form was undone, with any missing O put back in the best of up to 25 holes. A form one hop away wasn't, and may include such a gain. It's the end of one of the lowest few hops, and others may end lower. A metal counts as bonded to O and to H within 2.65 and 2.45 Å for In and 2.35 and 2.2 Å for Al. A bond to O is broken or made if it passes that by 0.15 Å on both sides. Coordinates are in Å from the O, the vacant site, the H or the middle of two H.", "film's_making": "The film is modelled by 6 cubic and periodic cells of 150 atoms, with no surface and no hydrogen of their own. They're fully oxidised (In at +3, Al at +3), so no cation dopes them, and they have no carriers. A learned potential cooled each from a melt, at 30 K/ps from 1,900 to 700 K, at no pressure. Its cations began mixed at random, and cells so small can't show whether they would separate. r²SCAN relaxed the cells to zero pressure, though a cube keeps a shear stress, mostly of 1 to 2 GPa, and aged them: it put a vacancy (neutral, and +2) or a proton at each O, or a hydride beside each metal atom, relaxed, undid that and relaxed again, and kept forms that were over 0.04 eV lower with no O–O or metal–metal bond. A wider search can still find lower ones. A sputtered or ALD film isn't made so, and its structure may differ.", "known_errors": "A random sample of defects was repeated, across some tens of amorphous oxides of In or Sn with various other cations. At the same structures, 34 r²SCAN levels differed in VASP by 0.03 eV, and 70 formation energies by 0.05 (root mean squares; 2 and 4% of the gap). From each method's conduction edge, 136 levels lay on average 0.53 eV higher in r²SCAN than in the RPA with G₀W₀'s edge, and 0.38 higher in HSE06 (20 and 14% of G₀W₀'s gap). DD-PBE0's and HISS's differed from the RPA's by 2 and 4% of it (root mean squares), though their gaps are 19 and 23% wider. None of those was a one-electron level, or that of a hydroxyl's own search. The following tests are of the same methods in amorphous In–Ga–Zn oxides, and not in this film. At 34 sites r²SCAN's search was repeated with twice the effort and another seed. Of their 60 forms, 49 kept their energy within 0.05 eV. Seven came out lower, by up to 0.4 eV (about 30% of r²SCAN's gap), and four higher, by up to 0.75. Forms in five compositions were relaxed again in cells eight times as large, in r²SCAN at the lower cutoff and with no new search. Some bare vacancies then gave their electrons to the band, and fell by 0.4 to 1.5 eV (30% of r²SCAN's gap or more), so the small cell can hold forms that a film wouldn't. They were all three neutral ones whose filled level lay within 0.3 eV of the conduction edge, three of 13 from there to 0.7, and seven of nine at +1 within 0.6, but none of 13 deeper forms. With electrons kept at the defect, 39 levels moved by 0.05 eV (root mean square; 4% of that gap), and 81 formation energies by 0.06, but 20 others, in which more than five atoms move over 0.5 Å, by 0.18 (15%). Those tests were made before starts that rearrange the film were added at −1. With about twice the starts, that form's energy then stayed within 0.05 eV at 11 of 16 sites, fell at two, by up to 0.7 eV (about half of r²SCAN's gap), and rose at three, by up to 0.5. In cells eight times as large, 20 forms with two electrons trapped beside one H were relaxed again too. Five of the nine whose filled level lay over r²SCAN's conduction edge or within 0.3 eV of it gave them to the band, but none of 11 deeper ones. With their electrons kept, their levels moved by 0.05 eV (root mean square; 3% of r²SCAN's gap).", "lab_check": "Nothing that this method gives for defects in this film has been checked against measurements. Against six measured amorphous oxides with Sn or Mg, HSE06's gaps were on average 31% too narrow, and HISS's and DD-PBE0's 12 and 15% off (root mean squares). What follows is of the same method in oxides of In, Ga and Zn alone. We found no measured thermodynamic level or formation energy of this defect in an amorphous film, so those and their trends with composition are unchecked. In crystalline ZnO, r²SCAN makes H on an O site a shallow donor, as is observed. Five of hydrogen's harmonic wavenumbers in crystalline ZnO and In₂O₃ were 5.3% from measured ones in r²SCAN (root mean square, with the stretches' anharmonicity taken out), which just misses our bar of 5%. This defect's two were 8% low and 5% high. HSE06's gap of amorphous InGaZnO₄ is 21% under measured ones, and DD-PBE0's and HISS's are 8 to 9% over.", "cell": {"atoms": "In40 Al20 O90", "side_Å": 12.34, "film's_density_g/cm³": 5.73}, "site": "cell 6, site 135 (In3Al), an O that was chosen at random, apart from its cell's others", "that_O_in_the_perfect_film": {"its_metals_(and_how_many_O_each_has)": "Al at 1.91 Å (5 O), In at 2.13 Å (5 O), In at 2.24 Å (5 O), In at 2.34 Å (6 O)", "electron's_potential_energy_over_the_mean_at_O_eV": -0.06, "atoms_within_3.5_Å_xyz": "O 0.00 0.00 0.00; Al 1.53 -1.12 -0.17; In -0.53 1.25 -1.64; In -1.02 0.93 1.76; In -1.36 -1.89 0.20; O 0.64 -2.55 0.55; O -2.54 -0.36 0.88; O 2.72 0.20 -0.23; O 1.49 -1.31 -1.95; O -1.03 -1.95 -1.93; O 0.54 2.42 1.77; O -2.18 2.06 -0.49; O -0.52 -0.68 3.11; In 2.53 1.93 0.82; O 1.30 1.56 -2.69"}, "cell's_gap_eV": {"r²SCAN": 1.68, "HSE06": 2.71, "DD-PBE0": 3.74, "HISS": 3.68, "HSE06, relaxed": 2.76}, "calculated_static_permittivity_in_the_correction": 13.7, "those_methods_agree_on_it": true, "formation_energy_of_this_site's_vacancy_with_no_H,_before_any_settling_elsewhere,_by_charge_eV": {"+2": {"r²SCAN": 4.11, "HSE06": 4.05, "DD-PBE0": 4.93, "HISS": 4.94, "HSE06, relaxed": 4.02}, "0": {"r²SCAN": 3.95, "HSE06": 3.69, "DD-PBE0": 3.77, "HISS": 4.15, "HSE06, relaxed": 3.69}}, "notes": ["At charge 0, in r²SCAN, the highest filled level lies over the conduction edge or within 0.6 eV of it, so in a larger cell the band may take its electrons.", "At charge 0, the form given is a separate and much higher structure, and not the lowest charge's form with one electron fewer, so no level is taken from it.", "At charge −1, a start whose charge was trapped further off, and so doesn't count as this defect's, lay 0.9 eV lower in the search."], "note_on_the_runs": "A run of rough relaxations has up to four, with the time of all and the steps of the longest.", "run_times": ["rough r²SCAN relaxations of a search, in our DFT code, 39 runs (150 atoms): 47 to 1,685 s each on 4 vCPUs (AMD EPYC, AMD EPYC 9755, Intel Xeon).", "relaxations with a learned potential, and not DFT, 2 runs (150 atoms): 8 s each on one shared H100.", "r²SCAN relaxation and single point, in our DFT code, 4 runs (150 atoms): 130 to 283 s each on 8 vCPUs (AMD EPYC, AMD EPYC 9755, Intel Xeon).", "single points in HSE06, DD-PBE0, HISS, with the search for lower states, in our DFT code, 4 runs (150 atoms): 34 to 164 s each on one H100.", "HSE06 relaxation and single point, in our DFT code, 4 runs (150 atoms): 19 to 47 s each on one H100.", "r²SCAN force constants by finite differences, in our DFT code, 3 runs (150 atoms): 153 to 275 s each on 8 vCPUs (AMD EPYC 9755).", "the molecule O₂ in each method, in our DFT code (2 atoms): 44 s on one H200.", "the molecule H₂ in each method, in our DFT code (2 atoms): 43 s on one H200.", "single points in r²SCAN, HSE06, DD-PBE0, HISS, with the search for lower states, in our DFT code (150 atoms): 85 s on one H100.", "single points in HSE06, with the search for lower states, in our DFT code (150 atoms): 27 s on one H100."]}